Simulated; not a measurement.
{"title": "C₂H₂(g) → C₂H₂*, at an atom of a step's edge and a top atom bonded to it (bare Si and bare C) on otherwise H-covered 4H-SiC(000-1) with bilayer steps", "sort": "addition to dangling bonds", "process": "epitaxy on 4H-SiC from the vapour, or its doping, pretreatment or contamination", "equation": "C₂H₂(g) → C₂H₂*", "surface": "H-covered 4H-SiC(000-1) with bilayer steps: the face that ends in C, with a strip of the top bilayer, four zigzag chains wide, that runs along ⟨11-20⟩ and repeats every eight. The slab is two atomic layers thinner between the strips. The site is at the edge that ends in atoms with one dangling bond each. At the other edge, a top atom of Si is bonded to the lower terrace, and one of C bears two H. The terraces are far narrower than an off-axis wafer's, and only one of the polytype's two sorts of bilayer is on top. Each dangling bond bears H, except at the reacting site. The site is an atom of a step's edge and a top atom bonded to it (Si and C), which are bare. What it costs to uncover a site isn't counted. In the equation, * marks a group on the surface.", "molecules": ["acetylene"], "series": [{"series": "addition to dangling bonds, as the site changes (reaction: C₂H₂(g) → C₂H₂*; crystal: 4H-SiC; face: (000-1) with bilayer steps; cover of the other sites: H)", "what_changes": "the site", "here": "at an atom of a step's edge and a top atom bonded to it (bare Si and bare C)"}, {"series": "addition to dangling bonds, as the face changes (reaction: C₂H₂(g) → C₂H₂*; crystal: 4H-SiC; cover of the other sites: H; site: an atom of a step's edge and a top atom bonded to it)", "what_changes": "the face", "here": "(000-1) with bilayer steps, at an atom of a step's edge and a top atom bonded to it (bare Si and bare C)"}, {"series": "addition to dangling bonds, as the reaction changes (crystal: 4H-SiC; face: (000-1) with bilayer steps; cover of the other sites: H; at an atom of a step's edge and a top atom bonded to it (bare Si and bare C))", "what_changes": "the reaction", "here": "C₂H₂(g) → C₂H₂*"}], "method": {"slab": "The slab has 6 atomic layers, and was built at the bulk's r²SCAN+rVV10 lattice constants. Its lowest two layers are held, as is the underside's ending of H. The top's reconstruction and cover were chosen, and weren't tested against others. For this record DFT relaxed all but the 96 held atoms of the slab's 230 (Si₈₀C₈₀H₇₀), in a periodic cell of 12.30 by 21.30 Å at 90° (2.62 nm²) that is 25 Å high.", "dft": "Plane-wave PAW DFT in our DFT code, with a cutoff of 510 eV (around which the plane waves fade out), the single k-point (0.25, 0.25), Gaussian smearing of 0.02 eV and a dipole correction. Each gas is one molecule in a box, at the same cutoff. Structures were converged on r²SCAN+rVV10's own forces, to 0.03 eV/Å unless a doubt says otherwise, by our optimiser, in which a learned potential only chooses the next point. Each energy is then a single point with a search for lower electronic states, magnetic ones included. The values in HSE06-D3(BJ), rev-vdW-DF2, RPBE and ωB97M-V are such single points on r²SCAN+rVV10's structures, and not those methods' own minima or saddles. RPBE has no dispersion term, so can put a state that dispersion binds, as it does a large adsorbed molecule, far too high.", "search": "Paths were searched with the potential PET-MAD (PET-MAD-S 1.6, learned from r²SCAN without spin), with D3(BJ) added. From 1 choice of reacting atoms it relaxed 98 poses with the bonds half made, tried to climb from 4 of them to saddles, and drove the bonds from 10 other starts, and found 5 paths, repeats included. 2 of the lowest paths were then tried in DFT. The record gives one that runs downhill from the gas if there is one, and otherwise the lowest, preferring those without side reactions. Each saddle has a negative curvature in DFT, and was followed down on both sides. A lower path, or another reaction altogether, may exist. Any barrier between the gas and the path's start wasn't searched for in DFT.", "zero_point_terms": "They are harmonic, from the vibrations of 14 atoms at and around the reacting bonds, with all the others held. Each is for r²SCAN+rVV10's own states, and needn't suit a method whose value is between others.", "warnings": "The optimiser's points go through the program's interface for dynamics, which can warn of a trajectory's energy whenever the search jumps to an unrelated structure. A real change of electronic state at a given structure shows against its single point, and is then listed as a doubt."}, "known_errors": ["This sort of step missed our check against measurements. Against the measured activation energy of acetylene's sticking on Si(001), with zero-point terms added and the lowest of our mechanisms, r²SCAN+rVV10 was 0.50 eV too low (311% of its size). On the same structures the error was 0.48 eV (302%) in HSE06-D3(BJ), 0.41 eV (255%) in rev-vdW-DF2, 0.01 eV (6%) in RPBE. An apparent activation energy of sticking is only a rough measure of the saddle's energy from the gas.", "In 94 random steps of this kind, a second search with two to four times the tries found a path more than 0.1 eV lower, or one with no barrier, in 6, where barriers averaged 1.0 eV. Six slower ones hadn't ended, and neither search can find a mechanism that wasn't among its routes.", "On our structures, mostly of non-metals, VASP's single points repeated 133 of r²SCAN+rVV10's barriers to 0.008 eV on average (1% of their mean size), and 159 reaction energies to 0.012 eV (1%). A finer k-mesh moved such values by under 0.01 eV on average (under 1%), and by 0.17 eV at most.", "Energies are electronic ones, extrapolated to no smearing, with no zero-point, thermal or entropy terms and no spin–orbit coupling. They hold for this slab and coverage, and the slab's size wasn't varied for this case."], "reacting_bonds": {"site_and_mechanism": "one C atom bonds to each site", "bonds_to_form": ["C231–Si19", "C232–C2"]}, "outcome": "One saddle was found on the path.", "values": [{"quantity": "barrier", "definition": "The energy of the saddle less that of the path's start.", "eV": {"r²SCAN+rVV10": 0.16, "HSE06-D3(BJ)": 0.18, "rev-vdW-DF2": 0.19, "RPBE": 0.33, "ωB97M-V": 0.27}, "agreement": "The slab's 4 methods with dispersion span 0.11 eV, or 69% of r²SCAN+rVV10's value.", "zero_point_term_to_add_eV": {"r²SCAN+rVV10": -0.02}}, {"quantity": "saddle's energy from the gas", "definition": "The energy of the saddle less that of the reactants apart. It's negative where the saddle lies below the gas's level.", "eV": {"r²SCAN+rVV10": -0.22, "HSE06-D3(BJ)": -0.28, "rev-vdW-DF2": -0.16, "RPBE": 0.44, "ωB97M-V": -0.17}, "agreement": "The slab's 4 methods with dispersion agree on the sign, and span 0.12 eV, or 55% of r²SCAN+rVV10's value. RPBE, without dispersion, has the opposite sign to r²SCAN+rVV10.", "zero_point_term_to_add_eV": {"r²SCAN+rVV10": 0.02}}, {"quantity": "reverse barrier", "definition": "The energy of the saddle less that of the path's end.", "eV": {"r²SCAN+rVV10": 2.6, "HSE06-D3(BJ)": 2.74, "rev-vdW-DF2": 2.55, "RPBE": 2.58, "ωB97M-V": 2.64}, "agreement": "The slab's 4 methods with dispersion span 0.19 eV, or 7% of r²SCAN+rVV10's value.", "zero_point_term_to_add_eV": {"r²SCAN+rVV10": -0.15}}, {"quantity": "largest rise", "definition": "Each method's own largest rise from one state to a later one, between the reactants and the products, among the states that it calculated. In r²SCAN+rVV10 it's from the path's start to the saddle.", "eV": {"r²SCAN+rVV10": 0.16, "HSE06-D3(BJ)": 0.18, "rev-vdW-DF2": 0.19, "RPBE": 0.44, "ωB97M-V": 0.27}, "agreement": "The slab's 4 methods with dispersion span 0.11 eV, or 69% of r²SCAN+rVV10's value.", "zero_point_term_to_add_eV": {"r²SCAN+rVV10": -0.02}}, {"quantity": "adsorption energy", "definition": "The energy of the path's start less that of the reactants apart. It's negative where the gas binds, before it reacts. Only places near the reacting sites were searched.", "eV": {"r²SCAN+rVV10": -0.39, "HSE06-D3(BJ)": -0.46, "rev-vdW-DF2": -0.35, "RPBE": 0.11, "ωB97M-V": -0.44}, "agreement": "The slab's 4 methods with dispersion agree on the sign, and span 0.11 eV, or 28% of r²SCAN+rVV10's value. RPBE, without dispersion, has the opposite sign to r²SCAN+rVV10.", "zero_point_term_to_add_eV": {"r²SCAN+rVV10": 0.04}}, {"quantity": "reaction energy", "definition": "The energy of the path's end less that of the reactants apart. It's negative where the step releases energy. The product is the minimum in which this path ends, and may not be the lowest.", "eV": {"r²SCAN+rVV10": -2.83, "HSE06-D3(BJ)": -3.02, "rev-vdW-DF2": -2.7, "RPBE": -2.14, "ωB97M-V": -2.81}, "agreement": "The slab's 4 methods with dispersion agree on the sign, and span 0.32 eV, or 11% of r²SCAN+rVV10's value. RPBE, without dispersion, has the same sign as r²SCAN+rVV10.", "zero_point_term_to_add_eV": {"r²SCAN+rVV10": 0.17}}], "rate_constants": {"about": "log₁₀ of rates in s⁻¹ over one saddle at one site, by harmonic transition-state theory. Each takes its method's energies, and r²SCAN+rVV10's quantum vibrations of the atoms that the zero-point terms cover, with those under 50 cm⁻¹ raised to that. The spread is that of the methods with dispersion. It isn't the whole error, since tunnelling, other paths, anharmonic motion and the other atoms' entropy are left out. None is given where a barrier is too low for the theory, or from a molecule that the method binds by under 3kT. They haven't been checked against measurements, and aren't rates of growth or etching.", "tables": [{"of": "From the gas over the saddle. It's for a free site and an ideal gas at 1 Torr, and holds while adsorbed molecules mostly desorb again. None is given where they would mostly fill the site.", "rates": [{"celsius": 1100, "log10_per_second": {"r²SCAN+rVV10": 3.4, "HSE06-D3(BJ)": 3.6, "rev-vdW-DF2": 3.2, "RPBE": 1.0, "ωB97M-V": 3.3}, "spread_in_decades": 0.4}, {"celsius": 1350, "log10_per_second": {"r²SCAN+rVV10": 3.4, "HSE06-D3(BJ)": 3.6, "rev-vdW-DF2": 3.2, "RPBE": 1.4, "ωB97M-V": 3.3}, "spread_in_decades": 0.4}, {"celsius": 1600, "log10_per_second": {"r²SCAN+rVV10": 3.4, "HSE06-D3(BJ)": 3.6, "rev-vdW-DF2": 3.2, "RPBE": 1.6, "ωB97M-V": 3.3}, "spread_in_decades": 0.4}]}, {"of": "From the path's start over the saddle. The molecule can desorb instead, so this doesn't rank gases by how readily they react.", "rates": [{"celsius": 1100, "log10_per_second": {"r²SCAN+rVV10": null, "HSE06-D3(BJ)": 11.3, "rev-vdW-DF2": null, "RPBE": null, "ωB97M-V": 10.9}}, {"celsius": 1350, "log10_per_second": {"r²SCAN+rVV10": null, "HSE06-D3(BJ)": 11.4, "rev-vdW-DF2": null, "RPBE": null, "ωB97M-V": null}}]}, {"of": "Backwards from the path's end over the saddle.", "rates": [{"celsius": 1100, "log10_per_second": {"r²SCAN+rVV10": 5.5, "HSE06-D3(BJ)": 5.0, "rev-vdW-DF2": 5.7, "RPBE": 5.6, "ωB97M-V": 5.4}, "spread_in_decades": 0.7}, {"celsius": 1350, "log10_per_second": {"r²SCAN+rVV10": 7.0, "HSE06-D3(BJ)": 6.6, "rev-vdW-DF2": 7.2, "RPBE": 7.1, "ωB97M-V": 6.9}, "spread_in_decades": 0.6}, {"celsius": 1600, "log10_per_second": {"r²SCAN+rVV10": 8.1, "HSE06-D3(BJ)": 7.7, "rev-vdW-DF2": 8.2, "RPBE": 8.2, "ωB97M-V": 8.0}, "spread_in_decades": 0.5}]}]}, "states": {"about": "All of these are r²SCAN+rVV10's, unless a key names another method. An atom's number is its place in the cell, and a bonded neighbour is any atom within about 1.3 times the sum of the covalent radii, which at a saddle can be a mere contact. Energies count from the surface before the step, with any arriving gas far away. An imaginary wavenumber is from DFT's curvature along a direction that the optimiser's model gave, so its size is a lower limit. Stiff vibrations are the harmonic ones above 1300 cm⁻¹, of the atoms around the reacting bonds alone. Bader's charges are left out where their basins were doubtful, and on a slab with covalent bonds between like atoms, where their signs can mislead. Löwdin's are on another scale, and are too positive by the electrons that their orbitals miss, as their mean shows. A slab's gap and edges are those of the whole thin slab at its k-points, surface states and underside included, so they aren't the material's own. Those points omit Γ, so they can overstate even the slab's gap, and serve only to compare states. Where a molecule has no bound empty level, its LUMO is a state of its box. The dipole is the whole cell's, and is positive where its positive end is on top.", "in_order": [{"state": "the surface before the step", "is": "a minimum", "stiff_vibrations_per_cm": [2124, 3048], "bonded_neighbours_Å": {"C2": "Si19 1.74, Si18 1.82, Si22 1.85", "Si19": "C2 1.74, C3 1.83, C47 1.83"}, "bader_charges_e": {"C2": -2.78, "Si19": 2.72}, "loewdin_charges_e": {"C2": -1.05, "Si19": 1.15, "mean of all atoms": 0.04}, "gap_eV": {"r²SCAN+rVV10": 2.13, "HSE06-D3(BJ)": 2.8}, "band_edges_from_the_vacuum_eV": {"r²SCAN+rVV10": {"highest_filled": -4.41, "lowest_empty": -2.27}, "HSE06-D3(BJ)": {"highest_filled": -4.8, "lowest_empty": -2.0}}, "dipole_e_Å": 2.28}, {"state": "the arriving gas", "is": "a molecule of C₂H₂", "stiff_vibrations_per_cm": [2062, 3416, 3518], "bonded_neighbours_Å": {"C231": "H234 1.06, C232 1.20", "C232": "H233 1.06, C231 1.20"}, "loewdin_charges_e": {"C231": -0.16, "C232": -0.16, "mean of all atoms": 0.05}, "homo_lumo_gap_eV": {"r²SCAN+rVV10": 7.35, "HSE06-D3(BJ)": 7.76}}, {"state": "the path's start", "is": "a minimum", "energy_eV": -0.39, "lengths_Å": {"C231–Si19": 3.3, "C232–C2": 3.31}, "stiff_vibrations_per_cm": [2029, 2082, 3041, 3371, 3482], "bonded_neighbours_Å": {"C2": "Si19 1.74, Si18 1.82, Si22 1.85", "Si19": "C2 1.74, C3 1.83, C47 1.84", "C231": "H234 1.06, C232 1.20", "C232": "H233 1.07, C231 1.20"}, "bader_charges_e": {"C2": -2.79, "Si19": 2.73, "C231": -0.2, "C232": -0.18, "sum over the atoms from the gas": 0.01}, "loewdin_charges_e": {"C2": -1.07, "Si19": 1.17, "C231": -0.16, "C232": -0.16, "mean of all atoms": 0.04}, "gap_eV": {"r²SCAN+rVV10": 2.34, "HSE06-D3(BJ)": 2.98}, "dipole_e_Å": 2.34}, {"state": "the saddle", "is": "a saddle", "energy_eV": -0.22, "lengths_Å": {"C231–Si19": 2.24, "C232–C2": 2.72}, "imaginary_wavenumber_per_cm": 209, "stiff_vibrations_per_cm": [1915, 2072, 3025, 3336, 3464], "bonded_neighbours_Å": {"C2": "Si19 1.77, Si18 1.81, Si22 1.83", "Si19": "C2 1.77, C3 1.85, C47 1.87, C231 2.24", "C231": "H234 1.07, C232 1.22, Si19 2.24", "C232": "H233 1.06, C231 1.22"}, "bader_charges_e": {"C2": -2.79, "Si19": 2.82, "C231": -0.08, "C232": -0.41, "sum over the atoms from the gas": -0.06}, "loewdin_charges_e": {"C2": -1.1, "Si19": 1.21, "C231": -0.24, "C232": -0.01, "mean of all atoms": 0.04}, "gap_eV": {"r²SCAN+rVV10": 1.67, "HSE06-D3(BJ)": 2.33}, "dipole_e_Å": 2.58}, {"state": "the path's end", "is": "a minimum", "energy_eV": -2.83, "lengths_Å": {"C231–Si19": 1.87, "C232–C2": 1.52}, "stiff_vibrations_per_cm": [1489, 2167, 3034, 3059, 3174], "bonded_neighbours_Å": {"C2": "C232 1.52, Si18 1.87, Si22 1.87, Si19 1.88", "Si19": "C3 1.87, C47 1.87, C231 1.87, C2 1.88, C232 2.24", "C231": "H234 1.08, C232 1.35, Si19 1.87", "C232": "H233 1.09, C231 1.35, C2 1.52, Si19 2.24"}, "bader_charges_e": {"C2": -2.13, "Si19": 2.85, "C231": -0.73, "C232": -0.07, "sum over the atoms from the gas": -0.75}, "loewdin_charges_e": {"C2": -0.78, "Si19": 1.13, "C231": -0.44, "C232": -0.09, "mean of all atoms": 0.04}, "gap_eV": {"r²SCAN+rVV10": 3.28, "HSE06-D3(BJ)": 3.89}, "dipole_e_Å": 2.47, "other_bonds_since_the_reactants": "Si19–C232 formed"}]}, "structures": {"about": "Positions in Å of the reacting groups and the atoms that hold them, with the vacuum along +z. The slab is periodic in its plane, so two bonded atoms may be printed a cell apart. The minima and saddles are r²SCAN+rVV10's.", "the path's start": "C2 4.60 9.72 13.15; C3 7.69 9.72 13.12; Si18 3.10 8.90 12.52; Si19 6.09 9.15 12.45; Si22 4.61 11.48 12.57; C47 6.16 8.87 10.63; C231 6.82 6.42 14.14; C232 5.67 6.76 14.18; H233 4.64 7.04 14.23; H234 7.85 6.14 14.11", "the saddle": "C2 4.59 9.75 13.15; C3 7.69 9.74 13.13; Si18 3.10 8.91 12.53; Si19 6.09 9.06 12.52; Si22 4.60 11.48 12.56; C47 6.16 8.86 10.66; C231 6.40 7.15 13.66; C232 5.44 7.46 14.34; H233 4.59 7.78 14.89; H234 7.29 6.62 13.37", "the path's end": "C2 4.58 9.73 13.14; C3 7.70 9.78 13.08; Si18 3.05 8.88 12.47; Si19 6.15 8.91 12.51; Si22 4.60 11.52 12.60; C47 6.17 8.84 10.63; C231 5.74 7.89 14.03; C232 4.93 8.91 14.38; H233 4.54 9.12 15.38; H234 6.16 7.14 14.69"}, "run_times": ["relaxations with the learned potential PET-MAD and D3(BJ) (230 atoms): 66 s on 8 vCPUs (AMD EPYC).", "search for the step's paths with the learned potential PET-MAD and D3(BJ) (234 atoms): 4,778 s on 16 vCPUs (Intel Xeon).", "r²SCAN+rVV10 relaxation in our DFT code, with the learned potential PET-MAD choosing the steps, 4 runs (230 to 234 atoms): 123 to 373 s each on 16 vCPUs (AMD EPYC, Intel Xeon).", "r²SCAN+rVV10 single point in our DFT code, with a search for lower electronic states, 7 runs (230 to 234 atoms): 217 to 375 s each on 16 vCPUs (AMD EPYC).", "r²SCAN+rVV10 relaxation of a molecule in our DFT code, with the learned potential PET-MAD choosing the steps (4 atoms): 30 s on 8 vCPUs (AMD EPYC).", "r²SCAN+rVV10 single point of a molecule in our DFT code, with a search for lower electronic states (4 atoms): 27 s on 8 vCPUs (AMD EPYC).", "r²SCAN+rVV10 search for saddles and their ends in our DFT code, with the learned potential PET-MAD choosing the steps (234 atoms): 4,718 s on 16 vCPUs (AMD EPYC).", "rev-vdW-DF2 single point of a molecule in our DFT code, with a search for lower electronic states (4 atoms): 10 s on 8 vCPUs (AMD EPYC).", "RPBE single point of a molecule in our DFT code, with a search for lower electronic states (4 atoms): 5 s on 8 vCPUs (AMD EPYC).", "HSE06-D3(BJ) single point of a molecule in our DFT code, with a search for lower electronic states (4 atoms): 11 s on 8 vCPUs (AMD EPYC).", "ωB97M-V single point of a molecule in our DFT code, with a search for lower electronic states (4 atoms): 32 s on 8 vCPUs (AMD EPYC).", "rev-vdW-DF2 single point in our DFT code, with a search for lower electronic states (230 atoms): 135 s on 16 vCPUs (AMD EPYC).", "RPBE single point in our DFT code, with a search for lower electronic states (230 atoms): 126 s on 16 vCPUs (Intel Xeon).", "HSE06-D3(BJ) single point in our DFT code, with a search for lower electronic states (230 atoms): 30 s on one H200.", "ωB97M-V single point in our DFT code, with a search for lower electronic states (230 atoms): 111 s on one H200.", "rev-vdW-DF2 single points on 3 structures in our DFT code, with a search for lower electronic states (234 atoms): 462 s on 16 vCPUs (AMD EPYC).", "RPBE single points on 3 structures in our DFT code, with a search for lower electronic states (234 atoms): 304 s on 16 vCPUs (AMD EPYC).", "HSE06-D3(BJ) single points on 3 structures in our DFT code, with a search for lower electronic states (234 atoms): 100 s on one H200.", "ωB97M-V single points on 3 structures in our DFT code, with a search for lower electronic states (234 atoms): 270 s on one H200.", "r²SCAN+rVV10 force constants by finite differences in our DFT code, 4 runs (230 to 234 atoms): 950 to 2,090 s each on 16 vCPUs (AMD EPYC).", "r²SCAN+rVV10 force constants by finite differences in our DFT code (4 atoms): 42 s on 8 vCPUs (AMD EPYC)."]}